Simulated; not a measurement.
{"formula": "CaMg2Zn", "space_group": "Cmcm", "property": "orbital make-up of the electronic states", "method": {"name": "r²SCAN, with Löwdin's projections of the states", "program": "our DFT code", "known_error": "In our tests on 61 crystals, our DFT code and VASP agreed within 0.05 eV on a centre and 1 point on a share nine times in ten, but another choice of orbitals often changes a share by 10 to 60% of itself, and typically moves a centre by 0.1 eV, or by 0.3 for an early metal's d and 0.7 for a metal's p."}, "notes": ["Our DFT code projects the states on free atoms' orbitals, made orthogonal by Löwdin's method, and our own script averages over energy, so counts and shares are approximate.", "A shell's centre is the mean energy of the middle 80% of its filled states, over all its element's atoms, and its marks are the means around their 10% and 90% points. Its count includes its share of the bonds, so a formally empty shell has one too.", "In our tests against measurement (in arXiv:1505.05245 and arXiv:2007.11150), r²SCAN put the d states of Zn and Cd 1.6 to 3.2 eV too high.", "Energies are from the Fermi level, and states are counted down to −17 eV. A shell may have gaps between its marks, so its centre is a mean and needn't be a level. Weight in a distant band can pull a mark far out, and the centre too.", "Densities of states are of both spins, and are converged to about 5%, except beside narrow peaks and in dips. Those at the Fermi level are averaged over about 0.1 eV, so beside a steep edge they take in its tail.", "The empty d shell of Ca is projected on for the shares, and not for the counts.", "The d shell of Ca is wide enough to take in part of the neighbours' states, so its weight at the Fermi level can be too high."], "caution": "Some of these results are doubtful; see the notes after them.", "structure": {"cell": {"a": 3.679, "b": 22.108, "c": 4.803}, "sites": [["Ca", "4c", 0, 0.1124, 0.25], ["Mg", "4c", 0, 0.4627, 0.25], ["Mg", "4c", 0, 0.7423, 0.25], ["Zn", "4c", 0, 0.3379, 0.25]], "relaxed_in": "r²SCAN", "starting_structure": "a calculated one from the Alexandria database"}, "values": {"filled_shells": {"Zn 3d": {"electrons_per_atom": 10.0, "centre_eV": -7.27, "lower_mark_eV": -7.3, "upper_mark_eV": -7.2}}, "states_at_the_fermi_level_per_eV_per_atom": 0.52, "mean_states_per_eV_per_atom_in_ranges_from_the_fermi_level": {"−1.5 to 0 eV": 0.48, "−0.3 to 0 eV": 0.57, "0 to 0.3 eV": 0.5, "0 to 1.5 eV": 0.47}, "shares_at_the_fermi_level_percent": {"Ca 3d": 36, "the rest": 64}, "states_at_the_fermi_level_per_eV_per_atom_of_its_element": {"Ca 3d": 0.75, "Zn 3d": 0.004}}, "ground_state": {"method": "r²SCAN", "program": "our DFT code", "energy_above_hull_meV_per_atom": 64, "magnetic_order": "none"}, "notes_on_the_results": {"notes": ["Within 1.5 eV of the Fermi level the density of states, per eV and atom and averaged over about 0.1 eV, is highest (0.58) at −0.50 eV. Within 1.5 eV of the Fermi level it is lowest (0.30) at the lower end of that range.", "The rest of the states lies in shells that aren't named, such as most elements' outer s, or in no orbital, as between the atoms. At the Fermi level it is so large that the named shells are a poor description. Most metals' empty p shells aren't projected on, so their neighbours' counts and shares take in part of that weight.", "The remaining notes are on the crystal's structure and ground state.", "The crystal lies 64 meV per atom above another structure of this formula, one from OQMD in space group Cmcm too but with its atoms arranged differently."]}, "run_times": {"this_property": ["Our DFT code, r²SCAN single point with density of states, 2 runs (8 atoms, 800 k-points, 4,536-point k-mesh for the density of states): 51 to 69 s each on 16 vCPUs (Intel Xeon).", "Of these, the runs added for the analysis of the shells (methods run: r²SCAN) used 14 vCPU-minutes.", "Of these, the runs added for the analysis of the Fermi level (methods run: r²SCAN) used 18 vCPU-minutes.", "A calculation may also rest on runs that weren't added for it."]}}